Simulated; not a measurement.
{"formula": "BiSbS3", "space_group": "Pnma", "property": "vacancy", "of": {"defect": "Bi vacancy", "charge": 0}, "method": {"name": "r²SCAN+rVV10 supercell, relaxed in a fixed cell", "program": "dft", "known_error": "In 25 pure metals the vacancy's energy was 0.3 eV from the measured one on average and up to 1.1 eV off, and five vacancies other than O's in compounds with a gap were 0.2 to 1.1 eV too low; no alloy or metallic compound was checked, and of magnetic compounds only two oxides, whose O vacancies were 0.3 and 0.9 eV too high."}, "notes": ["It is in a supercell of 60 atoms that repeats every 11.1 Å.", "In the compound the chemical potential of Bi is at most its element's, and wherever it is lower, the vacancy costs less by as much.", "Only the neutral defect was calculated, though in a crystal with a gap a charged one may cost less.", "The values leave out spin–orbit coupling.", "The remaining notes are on the crystal's structure and ground state.", "Without spin–orbit coupling, the gap in r²SCAN+rVV10 of a compound of Pb, Bi or Po can be far wider than the real one, as it is in PbTe and Bi₂Te₃.", "With spin–orbit coupling a gap in r²SCAN+rVV10 is usually too narrow, so it needn't be nearer the real one than the gap without."], "values": {"formation_energy_with_its_atom_put_in_its_element_eV": 2.85, "the_same_with_no_atom_moved_eV": 4.62, "element_as": "rhombohedral Bi (space group R-3m)", "change_of_net_moment_muB": 1.0}, "structure": {"cell": {"a": 11.317, "b": 3.932, "c": 11.14}, "sites": [["Bi", "4c", 0.0083, 0.25, 0.1695], ["Sb", "4c", 0.3481, 0.25, 0.9595], ["S", "4c", 0.0501, 0.25, 0.624], ["S", "4c", 0.2069, 0.25, 0.3097], ["S", "4c", 0.3775, 0.25, 0.56]], "relaxed_in": "r²SCAN+rVV10", "starting_structure": "a calculated one from the Materials Project"}, "ground_state": {"method": "r²SCAN+rVV10", "program": "dft", "energy_above_hull_meV_per_atom": 2, "magnetic_order": "none"}, "notes_on_the_results": {"notes": ["Relaxing moves the nearest atoms: 6 S by between 0.61 Å inwards and 0.25 Å outwards. The distances that shorten by 0.4 Å or more, to under 3.6 Å, are 1 S–S from 3.54 to 1.98 Å and 1 S–S from 3.93 to 3.44 Å.", "The crystal's gap in r²SCAN+rVV10 is 1.34 eV, and the vacancy leaves 1.0 empty states in it, about 0.6 eV above the valence band.", "A learned potential (PET-OMat) gave DFT its first guess. It also pushed the atoms around this vacancy to look for other minima, and the lowest that it reached in that way led DFT to the form that counts. Such a search can miss a still lower one. Eight further starting structures for DFT had a new bond between two of the vacancy's anions, or one anion moved into the empty site. Those gave no clearly lower form. Also relaxed: the same site from a starting structure with bonded anions, 0.27 eV higher (its largest move is S's 1.09 Å and its shortest new contact is S–S at 2.03 Å); the same site from a starting structure with bonded anions, 0.55 eV higher (its largest move is S's 0.92 Å and its shortest new contact is S–S at 2.08 Å); the same site from a starting structure with an anion in the empty site, 0.56 eV higher (its largest move is S's 1.82 Å, its shortest new contact is S–S at 2.13 Å and its highest filled level lies about 1.0 eV above the valence band); the same site from a starting structure with an anion in the empty site, 0.61 eV higher; the same site from a starting structure with bonded anions, 0.67 eV higher; the same site from its first guess, 1.36 eV higher; the same site from the undistorted crystal, 1.41 eV higher."]}, "run_times": {"this_property": ["The learned potential PET-OMat, relaxations of a supercell with a vacancy (59 atoms, 1 defect position): 44 s on 16 vCPUs (AMD EPYC).", "r²SCAN+rVV10 relaxation in a fixed cell, 22 runs (4 k-points): from 18 s (59 atoms, 6 steps) to 2.0 min (59 atoms, spin-polarised, 14 steps) on 16 vCPUs (AMD EPYC), summing to 21 min.", "r²SCAN+rVV10 single point, 28 runs (59 atoms, spin-polarised): from 25 s (4 k-points) to 2.4 min (3×3×3 k-mesh) on 16 vCPUs (AMD EPYC), summing to 17 min.", "r²SCAN+rVV10 single point (20 atoms, 81 k-points): 21 s on 4 vCPUs (Intel Xeon 6975P-C).", "Together these used 10 vCPU-hours.", "Its runs, timed or not, include those on the perfect crystal, but not any shared ones behind its element's energy."]}}